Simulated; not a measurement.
{"formula": "YVO4", "space_group": "I4_1/a", "property": "point defect", "of": {"defect": "V vacancy"}, "method": {"name": "r²SCAN supercell at one k-point, searched from several starting structures in PBEsol, corrected for its size, and set against HSE06's band edges", "program": "VASP 6.6.1, with our DFT code for the band edges and the permittivity, our DFT code for the search for higher spins, and pydefect 0.10.1 for the correction", "known_error": "This sort of defect wasn't checked systematically, but donors' levels deeper than 0.1 eV were 0.4 eV from measured ones on average, and anion vacancies' 0.6 eV; formation energies were 0.5 eV off for Schottky and Frenkel pairs, nearly all in halides, and a like calculation of neutral oxygen vacancies was 0.8 eV off."}, "notes": ["Charges from +3 to −5 were calculated, in a supercell of 60 atoms whose images lie 9.7 Å apart. There, at one mean-value k-point, away from Γ, VASP relaxed 59 defect structures with PBEsol, and then, with r²SCAN, the best at each charge that the defect held. A relaxation stops, often at its first step in the second functional, once it is predicted to gain under 4 meV more in the first or 8 meV in the second, and that gain is counted. One that runs out of steps may have up to 50 meV left. The size correction (after Kumagai and Oba) uses a static permittivity of 12.0 to 17.4 by axis.", "The remaining notes are on the crystal's structure and ground state.", "A real form can lie above another if it is made at high pressure or temperature. DFT can also misrank two forms, as r²SCAN puts rutile above anatase, and hcp Co above bcc.", "In our tests on thirteen oxides of pentavalent V, the gap in r²SCAN was from 13% narrower than the measured one to 30% wider, and more often wider."], "caution": "Some of these results are doubtful; see the notes after them.", "structure": {"origin_choice": 2, "cell": {"a": 5.028, "c": 11.203}, "sites": [["Y", "4a", 0, 0.25, 0.125], ["V", "4b", 0, 0.25, 0.625], ["O", "16f", 0.1446, 0.0034, 0.2946]], "relaxed_in": "r²SCAN", "starting_structure": "a calculated one from the Materials Project"}, "values": {"host_band_gap_eV": 4.4, "stable_charges": null, "transition_levels": [{"charges": "+3/+2", "above_valence_band_eV": null, "below_conduction_band_eV": null}, {"charges": "+2/+1", "above_valence_band_eV": 1.62, "below_conduction_band_eV": 2.78}, {"charges": "+1/0", "above_valence_band_eV": 2.18, "below_conduction_band_eV": 2.22}, {"charges": "0/-1", "above_valence_band_eV": 2.48, "below_conduction_band_eV": 1.92}, {"charges": "-1/-2", "above_valence_band_eV": null, "below_conduction_band_eV": null}, {"charges": "-2/-5", "above_valence_band_eV": null, "below_conduction_band_eV": null}], "formation_energy_with_fermi_level_at_valence_band_top_eV": {"+3": null, "+2": 2.19, "+1": 3.81, "0": 5.99, "-1": 8.48, "-2": 10.97, "-3": null, "-4": null, "-5": null}, "formation_energy_with_fermi_level_in_mid_gap_eV": 5.99, "growth_for_these_energies": {"favours_the_defect": "most", "chemical_potentials_from_elements_at_0_K_eV": {"V": -7.19}, "in_equilibrium_with": ["O₂ gas at 1000 K and 1 bar", "solid Y₂O₃ from the Materials Project"]}, "opposite_growth": {"chemical_potentials_from_elements_at_0_K_eV": {"V": -1.96}, "in_equilibrium_with": ["solid V₂O₃ from the Materials Project", "solid YVO₃"], "adds_to_formation_energy_eV": 5.24}, "unpaired_electrons": {"+3": 2, "+2": 1, "+1": 0, "0": 1, "-1": 0, "-2": 1, "-5": null}}, "ground_state": {"method": "r²SCAN", "program": "our DFT code", "energy_above_hull_meV_per_atom": 24, "magnetic_order": "none"}, "notes_on_the_results": {"notes": ["Aligned by the mean electrostatic potential, HSE06's valence-band top lies 0.71 eV below r²SCAN's, and its conduction-band bottom 0.56 eV above r²SCAN's, whose gap is 3.14 eV with the supercell's settings. Unless it is said below, a deep level stays put while those edges move, so its depth changes by that edge's shift.", "At a charge of −5, its 4 nearest O (at first 1.72 Å away) move about 0.4 Å outwards. At a charge of −2, with one unpaired electron and 92% of the atoms' spin on two O, one O atom nearby moves 1.2 Å, and then has 1 O at 1.32 Å, while 2 other O atoms move 0.6 Å away from the site. At a charge of −1, one O atom nearby moves 2.0 Å, into the empty site, and then has 2 O at 1.45 Å. At a charge of 0, with one unpaired electron and 82% of the atoms' spin on three O, one O atom nearby moves 1.9 Å, into the empty site, and then has 2 O at 1.36 Å. At a charge of +1, one O atom nearby moves 1.5 Å, into the empty site, and then has 2 O at 1.44 Å, while one other O atom moves 1.4 Å towards the site, and 4 atoms have between them formed 3 O–O bonds of 1.44 Å.", "Where a closed shell's last filled and first empty orbitals lay close in energy and were at least partly localised, our DFT code relaxed it in r²SCAN both without spin and as a triplet. For the charge of +3, where they lay 0.26 eV apart, the triplet was then relaxed in VASP too, and there it lies 0.38 eV lower than the closed shell, and so takes its place. No state with opposed spins and no net moment was sought.", "At a charge of +1 the defect can capture an electron from the conduction-band bottom, which frees 2.22 eV. Its luminescence isn't settled, since with the atoms held the charge of 0 didn't stay on the defect, so these numbers are only for information. The atoms then move, by 8.9 amu^½ Å in mass-weighted distance, and give 1.76 eV to phonons, so the emission peaks at 0.46 eV. Of that relaxation, 0.14 eV is the correction for the cell's size, mostly for the ions' polarisation beyond it. The motion and its forces are only those within the cell. By the forces that set off that motion, the phonons' mean energy is 18 meV, and so the Huang–Rhys factor is 99. That makes the band 0.42 eV wide at half its height in the cold, and 0.72 eV at 300 K. The two states' parabolas cross 0.03 eV up, which is the classical barrier to capture without light. Any error in HSE06's gap passes into these energies.", "At a charge of −3 or above, the vacancy's holes can bond the anions around it in many ways. So further starting structures brought those anions together, or moved one towards the empty site. The most promising new structures, if any, were also relaxed in r²SCAN, and count where it finds them clearly lower. A still lower one isn't ruled out. At a charge of −5 the correction for the cell's size is 3.5 eV. It takes the charge as a point, and hasn't been tested here at so high a charge, so what rests on that state is less sure than usual.", "This method gives each carrier all of its band edge's move from r²SCAN to HSE06, or none of it, though a carrier may really take a part. Carriers that several atoms near the defect share are given none, which may leave the calculated state too low at a charge of +3 and +2. So the energy at a charge of +3 turns on that, and isn't settled. That leaves the list of stable charges and the level (+3/+2) unsettled.", "These numbers aren't settled, and are only for information. The charges that came out stable are +3, +2, +1, 0, −1, −2 and −5. With the Fermi level at the valence-band top, the formation energy came out at 1.60 eV at a charge of +3. Counted from the valence-band top, the runs put the level (+3/+2) at 0.59 eV.", "O₂ is taken as no richer than at 1000 K and 1 bar, and all else is at 0 K. With the Fermi level near enough to the conduction-band bottom its energy is below zero, so it would form until it had pushed the Fermi level back.", "The size correction reaches 3.5 eV, so the energy at a charge of −4 and −5 is less sure. The charge −1 is stable by only 0.01 eV, which is within this method's error, so it may not be stable at all. Its structure at a charge of +3 and +2 isn't described here, and may differ by bonds that are broken or made. Only the nearest neighbours are listed, so longer bonds may be left out. In such a compound of V, HSE06's gap may be too wide as well as too narrow, and the levels' depths err with it. The edges' error also passes into the formation energies of charged states, and of those with a shallow or localised carrier.", "Separate calculations, on this crystal or similar ones, suggest that, at a charge of −5, the vacancy may have a lower structure than this search found, in which an atom of another element has left its own site for the empty one. So the values that this is estimated to change most aren't given, and others may be off by some tenths of an eV. The other values and notes are for the structures that were found, which may persist behind a barrier that wasn't calculated.", "At one or more charges, the potentials at the distant atoms, on which the correction for the supercell's size is aligned, disagree among themselves. So that correction is unusually uncertain there, and the values that it's likeliest to spoil aren't given.", "The remaining notes are on the crystal's structure and ground state.", "The crystal lies 24 meV per atom above another structure of this formula, a measured one (COD 9009764) in space group I4_1/amd."]}, "run_times": {"this_property": ["Our DFT code, r²SCAN single point (12 atoms, 75 k-points): 4 s on 4 vCPUs (Intel Xeon 6975P-C).", "Our DFT code, HSE06 single point with band energies (12 atoms, 32 k-points, bands at 2 k-points): 19 s on 16 vCPUs (Intel Xeon).", "Our DFT code, r²SCAN single point with band energies (12 atoms, 128 k-points, bands at 4 k-points): 6 s on 4 vCPUs (AMD EPYC).", "Our DFT code, r²SCAN DFPT Γ-point phonons, permittivity and Born charges with their ground state (12 atoms, 75 k-points, further k-points of its own for the field's response): 27 s on 4 vCPUs (Intel Xeon 6975P-C).", "pydefect, finite-size charge corrections, 71 runs: 1 to 4 s each on 4 vCPUs, summing to 2.6 min.", "Our DFT code, r²SCAN relaxation of a supercell's atoms, to compare its spins, 2 runs (59 atoms, 1 k-point, 5 steps): 1.7 min and 2.6 min (spin-polarised) on 4 vCPUs (Intel Xeon).", "Its runs, timed or not, include those on the perfect crystal, and any on an element, but not those behind its hull of competing phases."]}}